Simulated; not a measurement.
{"formula": "Y2Ni6B", "space_group": "Fm-3m", "property": "electric field gradients and quadrupole couplings", "method": {"name": "r²SCAN", "program": "our DFT code", "known_error": "In our tests on 74 crystals, none a known magnet or with a U, 83 quadrupole couplings lay typically 10% from the measured ones, but small ones can be far off, and in four salts with nearly degenerate d orbitals Fe's Mössbauer splittings were mostly 1.6 to 3 times too large."}, "notes": ["The gradients are for atoms at rest. Vzz is the tensor's principal value of largest size. A coupling is the size of eQVzz/h, for the isotope's tabulated quadrupole moment Q (Stone, IAEA, INDC(NDS)-0833, 2021).", "The gradient at Ni is less sure than the known error says. In our repeats of gradients over 0.3 × 10²¹ V/m² that passed our other checks, our DFT code's and VASP's sizes differed by over a quarter at 17 of 48 sites of Ni and 12 of 44 of Ir, against 4% of all others.", "The gradients are those of the magnetic state, whose order, uneven filling of the orbitals or slight distortion can give a site a gradient or an asymmetry that the structure's symmetry forbids. Where it makes a site's atoms differ, the largest is given. An NQR line leaves out the hyperfine field of that order, which would split it."], "caution": "The crystal's structure or ground state is in some doubt; see the notes after the results.", "values": {"sites": {"Y": {"Vzz_1e21_V_per_m2": 0.0}, "Ni": {"Vzz_1e21_V_per_m2": -1.92, "asymmetry": 0.0, "Vzz_axis": "along ⟨100⟩ (towards a neighbouring B)", "isotope": "61Ni", "quadrupole_coupling_size_MHz": 7.54, "highest_NQR_line_MHz": 3.77}, "B": {"Vzz_1e21_V_per_m2": 0.0}}}, "structure": {"cell": {"a": 7.773}, "sites": [["Y", "8c", 0.25, 0.25, 0.25], ["Ni", "24e", 0.2606, 0, 0], ["B", "4a", 0, 0, 0]], "relaxed_in": "r²SCAN", "starting_structure": "a guess, made by putting other elements into a known structure and scaling its cell"}, "ground_state": {"method": "r²SCAN", "program": "our DFT code", "energy_above_hull_meV_per_atom": 80, "magnetic_order": "ferromagnetic"}, "notes_on_the_results": {"notes": ["Among the atoms of Ni, Vzz lies along 3 different directions.", "By Löwdin's projections, Ni's d orbitals hold 8.88 electrons, and dxy + dx²−y² − (dxz + dyz)/2 − dz² is +0.14, with z along the axis of Vzz. These counts move charge from anions to cations, so they compare only between sites with like neighbours, and to about 0.03 electron. A positive imbalance makes Vzz more positive, but uneven p orbitals, which aren't counted, often outweigh it.", "The remaining notes are on the crystal's structure and ground state.", "DFT often gives a metal weak moments that the real one lacks, so this one's may not be real."]}, "run_times": {"this_property": ["Our DFT code, r²SCAN single point with electric field gradients (9 atoms, 15×15×15 k-mesh, spin-polarised): 34 s on 16 vCPUs (AMD EPYC).", "Our DFT code, r²SCAN single point with electric field gradients (9 atoms, 12×12×12 k-mesh, spin-polarised): 58 s on 4 vCPUs (AMD EPYC).", "Our DFT code, r²SCAN single point (9 atoms, 9×9×9 k-mesh, spin-polarised): 41 s on 4 vCPUs (AMD EPYC).", "Together these used 16 vCPU-minutes."]}}